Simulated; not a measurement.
{"formula": "Ti2TaNb5", "space_group": "I4/mmm", "property": "relaxed structure and formation energy", "method": {"name": "r²SCAN", "program": "dft", "known_error": "On alloys and other crystals with few anions or none in our tests, it missed measured formation enthalpies by 0.05 eV per atom and volumes by 1.5% on average. Its competing phases and elements may have used any of our builds. Put on one zero, their energies agreed within 0.13 meV per atom in nine of ten, but about one magnetic run in fifty ended in another state."}, "notes": ["A learned potential took the relaxation's first steps, and DFT finished it. No distortion of lower symmetry was looked for, except any that an order of spins or orbitals brings, so the crystal may be unstable against one.", "The values with spin–orbit coupling rest on a further run, with no atom moved and the spins started along c. All the others leave it out.", "The hull is built from a list of measured and predicted phases of these elements, in the same method. Most of those were relaxed by a learned potential and then loosely by DFT, which in a few left the potential's cell as it was.", "In our tests the cohesive energies of 22 transition metals missed by 0.4 eV per atom on average, and a compound carries its elements' errors in proportion.", "The states at the Fermi level are averaged over about 0.1 eV.", "A label such as Nb1 counts that element's sites, in the structure's order.", "The formation energy is relative to ω-Ti (lower in r²SCAN than its usual form), bcc Ta and bcc Nb.", "Our list of phases has no other structure of this formula, so none was compared."], "caution": "Some of these results are doubtful; see the notes after them.", "values": {"formation_energy_eV_per_atom": 0.042, "energy_above_hull_meV_per_atom": 45, "cohesive_energy_eV_per_atom": 6.14, "band_gap_eV": 0.0, "states_at_fermi_level_per_eV_per_atom": 1.33, "unenhanced_sommerfeld_coefficient_mJ_per_K2_per_mol_of_atoms": 3.13, "density_g_per_cm3": 8.64, "volume_Å3_per_atom": 17.8, "magnetic_order": "antiferromagnetic", "kind_of_order_is_decided_in_this_method": true, "net_moment_μB_per_formula_unit": 0.0, "formation_energy_with_spin_orbit_eV_per_atom": 0.041, "band_gap_with_spin_orbit_eV": 0.0, "states_at_fermi_level_with_spin_orbit_per_eV_per_atom": 1.34, "dimensions_of_bonding": 3, "is_polar": false, "nearest_neighbours_Å": {"Nb–Nb": 2.85, "Ta–Nb": 2.85, "Ti–Nb": 2.85}, "neighbours": {"Ti": "10 Nb (8 at 2.85 and 2 at 3.29 Å), 2 Ti at 3.29 Å and 2 Ta at 3.29 Å", "Ta": "10 Nb (8 at 2.85 and 2 at 3.29 Å) and 4 Ti at 3.29 Å", "Nb1": "8 Nb at 2.85 Å, 2 Ta at 3.29 Å and 4 Ti at 3.29 Å", "Nb2": "4 Ti at 2.85 Å, 2 Ta at 2.85 Å and 8 Nb (2 at 2.85 and 6 at 3.29 Å)"}, "lowest_mixture_of_other_formulas": [{"formula": "Ta3Nb13", "space_group": "Amm2", "share_of_atoms": 0.625, "formation_energy_eV_per_atom": -0.003, "structure_is_from": "Alexandria"}, {"formula": "Ti", "share_of_atoms": 0.25}, {"formula": "TaNb15", "space_group": "Cmmm", "share_of_atoms": 0.125, "formation_energy_eV_per_atom": -0.001, "structure_is_by_analogy": true}], "energy_above_that_mixture_meV_per_atom": 45}, "structure": {"cell": {"a": 6.58, "c": 6.576}, "sites": [["Ti", "4c", 0, 0.5, 0], ["Ta", "2a", 0, 0, 0], ["Nb", "2b", 0, 0, 0.5], ["Nb", "8f", 0.25, 0.25, 0.25]], "relaxed_in": "r²SCAN", "before_relaxation": {"source": "a calculated one from the Alexandria database", "space_group": "I4/mmm", "cell": {"a": 6.601, "c": 6.578}, "sites": [["Ti", "4c", 0, 0.5, 0], ["Ta", "2a", 0, 0, 0], ["Nb", "2b", 0, 0, 0.5], ["Nb", "8f", 0.25, 0.25, 0.25]]}}, "notes_on_the_results": {"notes": ["DFT often gives a metal weak moments that the real one lacks, so this one's may not be real.", "In its magnetic order, a distortion strains the crystal by up to 0.7%, which is averaged out in the structure that is given."]}, "run_times": {"relaxation_and_ground_state": ["The learned potential PET-MAD, first guess at the structure, which DFT may not use (8 atoms): 14 s on 4 vCPUs (AMD EPYC).", "r²SCAN single point, 8 runs: from 8 s (8 atoms, 6×6×6 k-mesh, light settings) to 53 s (8 atoms, 720 k-points, spin-polarised) on 4 vCPUs (AMD EPYC), summing to 3.4 min.", "r²SCAN single point, 3 runs (16 atoms, spin-polarised): from 10 s (108 k-points, light settings) to 35 s (360 k-points) on 16 vCPUs (AMD EPYC), summing to 56 s.", "r²SCAN relaxation, 3 runs (spin-polarised): from 11 s (8 atoms, 256 k-points, 4 steps) to 34 s (16 atoms, 144 k-points, 5 steps) on 16 vCPUs (AMD EPYC), summing to 57 s.", "r²SCAN single point, 2 runs (spin-polarised, light settings): 48 s (8 atoms, 6×6×6 k-mesh) and 82 s (16 atoms, 108 k-points) on 4 vCPUs (AMD EPYC).", "r²SCAN single point (16 atoms, 108 k-points, spin-polarised, light settings): 28 s on 16 vCPUs (AMD EPYC).", "r²SCAN single point with band energies (16 atoms, 360 k-points, bands at 140 k-points, spin-polarised): 57 s on 16 vCPUs (AMD EPYC).", "r²SCAN single point with density of states (16 atoms, 90 k-points, 720-point k-mesh for the density of states, spin-polarised): 31 s on 16 vCPUs (AMD EPYC).", "r²SCAN+SOC single point with density of states (16 atoms, 90 k-points, 720-point k-mesh for the density of states): 1.9 min on 16 vCPUs (AMD EPYC).", "Together these used 1.9 vCPU-hours."]}}